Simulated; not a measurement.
{"formula": "Y2Pt9Cu", "space_group": "P4/mmm", "property": "electric field gradients and quadrupole couplings", "method": {"name": "r²SCAN", "program": "dft", "known_error": "In our tests on 74 crystals, 83 quadrupole couplings of various elements lay typically 10% from the measured ones, and within 25% four times in five, though small ones can be far off."}, "notes": ["Spin–orbit coupling is left out, which can move the gradients at and beside Pt. In our tests it moved some heavy elements' by next to nothing, and Bi's in Bi₂Se₃ by over half."], "caution": "Some of these results are doubtful; see the notes after them.", "structure": {"cell": {"a": 4.04, "c": 11.983}, "sites": [["Y", "2g", 0, 0, 0.3259], ["Pt", "1c", 0.5, 0.5, 0], ["Pt", "2e", 0, 0.5, 0.5], ["Pt", "2h", 0.5, 0.5, 0.3268], ["Pt", "4i", 0, 0.5, 0.1519], ["Cu", "1a", 0, 0, 0]], "relaxed_in": "r²SCAN", "starting_structure": "a calculated one from the Alexandria database"}, "values": {"sites": null}, "ground_state": {"method": "r²SCAN", "program": "dft", "energy_above_hull_meV_per_atom": 32, "magnetic_order": "none"}, "notes_on_the_results": {"notes": ["The gradients are for atoms at rest. Vzz is the tensor's principal value of largest size, in 10²¹ V/m², and η its asymmetry. A site's number counts its element's sites in the structure's order. None is given as a value, since a gradient at Pt didn't settle.", "The gradient at Pt1 didn't settle, since its Vzz of about −1.12 changes by 0.76 on a coarser mesh of k-points.", "At Pt2, Vzz = −14.2 at right angles to c and η = 0.72.", "At Pt3, Vzz = −19.0 along c and η = 0.", "At Pt4, Vzz = −6.44 at right angles to c and η = 0.28. A coarser mesh of k-points changes it by 9%.", "By Löwdin's projections, Pt2's d orbitals hold 9.02 electrons, and dxy + dx²−y² − (dxz + dyz)/2 − dz² is +0.06, with z along the axis of Vzz; Pt3's d orbitals hold 9.02 electrons, and dxy + dx²−y² − (dxz + dyz)/2 − dz² is +0.06, with z along the axis of Vzz; Pt4's d orbitals hold 9.01 electrons, and dxy + dx²−y² − (dxz + dyz)/2 − dz² is +0.11, with z along the axis of Vzz. These counts move charge from anions to cations, so they compare only between sites with like neighbours, and to about 0.03 electron. A positive imbalance makes Vzz more positive, but uneven p orbitals, which aren't counted, often outweigh it.", "Vzz at other sites: Y −0.59, Cu +0.75.", "At another element's site that isn't called unsure, a coarser mesh of k-points may change the gradient by up to a quarter, or by 0.04 × 10²¹ V/m² where it is small."]}, "run_times": {"this_property": ["r²SCAN single point with electric field gradients (12 atoms, 968 k-points, 800 eV cutoff): 21 s on 16 vCPUs (AMD EPYC).", "r²SCAN single point with electric field gradients (12 atoms, 432 k-points, 800 eV cutoff): 91 s on 4 vCPUs (Intel Xeon).", "r²SCAN single point (12 atoms, 432 k-points): 48 s on 4 vCPUs (Intel Xeon).", "Together these used 15 vCPU-minutes."]}}